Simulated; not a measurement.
{"series": "Guests making the same hops into vacancies of amorphous Ru₅₀Ta₅₀, in which only the guest changes", "guest": "Ir", "host": "amorphous Ru₅₀Ta₅₀", "what": "One Ir atom on a site of Ru or Ta, hopping into a vacancy of that site's element beside it. A real glass needn't diffuse by vacancies, which can close up, above all when it's warm.", "method": "Plane-wave PAW DFT in our DFT code, in neutral cells at the host's own lattice, with a Gaussian smearing of 0.1 eV and no vibrational terms. r²SCAN relaxed the atoms to about 0.025 eV/Å, and ran climbing-image elastic bands to 0.06, at the one k-point (¼, ¼, ¼) and without the program's default test that a top has only one unstable direction. Its energies are single points with a search for lower electronic states, on a shifted 2×2×2 mesh, with a smooth cutoff centred on 570 eV, and are extrapolated to no smearing. PBEsol and RPBE have the same structures, scaled to the host's volume in that functional, with no relaxation or search of their own, so a very low barrier can come out negative. They start from r²SCAN's state, or for a foreign guest from V to Ni afresh, with a moment on it.", "search": "The learned potential PET-MAD-S 1.6 tried 24 random vacancies, each with up to three of its nearest like atoms. 15 stayed open at both ends of a hop with a barrier, and each took its easiest such hop. r²SCAN ran 12 of them for the host's own atom, and these are among those that it confirmed. So they aren't a fair sample of all its sites, and probably favour that atom over a guest. A guest starts from that atom's band. The potential also relaxed three bowed paths for it, and r²SCAN ran the lowest that went another way, if that was about as low. Other neighbours' hops, and the vacancy's way back round the guest, weren't tried.", "definitions": "The substitution energy is that of exchanging a host atom for the guest, with both elements as reservoirs. It and the binding count from any lower state to which the host relaxed once its atom was put back (host_settled_by_eV). A vacancy's formation energy is against its own element too. The binding is positive where the guest makes the vacancy cheaper to form. The barrier is the path's top over its start. The activation over the host's own atom is the guest's barrier, less that atom's on the same hop and less the binding. An element's reference is its crystal, relaxed in each functional: face-centred cubic Ir; hexagonal close-packed Ru; body-centred cubic Ta. A rate is (kT/h) exp(−barrier/kT), with that prefactor assumed, for a guest that is already at the start. It ignores the hop back, and so is no rate of diffusion. Neighbours lie within 0.45 Å of the sum of the two covalent radii. Charges and volumes are Bader's, and are null where the program warned of unstable basins at or beside the guest, and for Be, whose charges proved erratic. Moments are Hirshfeld's, and in a host that is otherwise no magnet a small one on the cell alone may be an artefact. atoms_near lists those within 3.6 Å of the guest, by their x, y and z from it in Å. band is at the one k-point, and gives each image's distance of the guest from its start in Å, and its energy in eV. Of the other bands, an unfinished one was usually stopped as too high, so its top is no saddle, and one to no well ends under 0.05 eV below its top. band's_warnings are the program's own codes. estimated_change_at_a_relaxed_volume_eV comes from the pressures and the bulk modulus, and isn't included in any value.", "lab_check": "This missed its check. In 14 cases in glasses of metals alone, changes between guests in the main method's mean activation over the host's own atom were set against those in measured activation energies of diffusion (Hahn et al., 1987; Dörner and Mehrer, 1991; Sharma et al., 1994; Faupel et al., 2003). They were off by a mean of 0.28 eV, or 99% of their measured size, and 3 of the 6 over 0.3 eV had the right sign. No barrier, binding, substitution energy or vacancy's energy was checked by itself.", "known_errors": "Sites differ, and one guest's barriers in one host scatter by a median 60% of their mean. A missed path leaves a barrier too high. Twice as many bowed paths from another seed moved 48 barriers by a mean of 0.000 eV (0.0% of their mean size). Going from the one k-point to the mesh moved 1309 barriers of voids and vacancies by a mean of 0.05 eV (5% of their mean size), and a 3×3×3 mesh then moved 16 voids' barriers by a mean of 0.02 eV (1% of their mean size). VASP's r²SCAN, on the same structures, differed from 23 barriers by a mean of 0.005 eV (0.5% of their mean size). The test of a top's order left 13 voids' barriers unchanged, 12 of them in metallic glasses. Three more, in trial cells of nitrides, gave no comparison, as the repeat found a lower start. No larger cell was tried.", "the_host": {"cells": "3 periodic cells with no surface, chosen from four or five for a low energy and no strong Bragg peak, though so small a cell can be partly ordered or demixed. Learned potentials quenched them from the melt (NEP89, under 1 GPa, at about 9 K/ps; PET-MAD-S 1.6 at about 60 and 70 K/ps). The learned PET-MAD-S 1.6 annealed each briefly and kept whichever of 550 or more local disturbances, swaps of unlike atoms among them, lowered it, and r²SCAN relaxed it to about zero stress. Such a glass can still settle further, and a deposited film can be more porous, less pure or crystalline.", "atoms_in_a_cell": {"Ru": 50, "Ta": 50}, "in_r²SCAN_without_spin": {"density_g_cm3": 14.5, "one_cell's_rough_bulk_modulus_GPa": 250, "states_at_the_Fermi_level_per_eV_and_atom": 0.72, "mean_Bader_charges_e": {"Ru": -1.0, "Ta": 1.0}}}, "over_the_hops": {"on_Ru_sites": {"substitution_energy_eV": {"count": 2, "mean": {"r²SCAN": -0.68, "PBEsol": -0.63, "RPBE": -0.62}, "r²SCAN's_range": [-0.76, -0.6], "r²SCAN's_standard_error": 0.08, "methods'_agreement_beyond_0.05_eV": {"on_each_member's_sign": {"agree": 2, "disagree": 0}, "on_each_pair's_order": {"agree": 1, "disagree": 0}}}, "binding_to_the_vacancy_eV": {"count": 2, "mean": {"r²SCAN": 0.05, "PBEsol": 0.09, "RPBE": 0.06}, "r²SCAN's_range": [0.04, 0.05], "r²SCAN's_standard_error": 0.0, "methods'_agreement_beyond_0.05_eV": {"on_each_member's_sign": {"agree": 0, "disagree": 0, "too_close_to_tell": 2}, "on_each_pair's_order": {"agree": 0, "disagree": 0, "too_close_to_tell": 1}}}, "barrier_eV": {"count": 2, "mean": {"r²SCAN": 0.91, "PBEsol": 0.91, "RPBE": 0.82}, "r²SCAN's_range": [0.41, 1.4], "r²SCAN's_standard_error": 0.49, "methods'_agreement_beyond_0.05_eV": {"on_each_member's_sign": {"agree": 2, "disagree": 0}, "on_each_pair's_order": {"agree": 1, "disagree": 0}}}, "activation_over_the_host's_own_atom_eV": {"count": 2, "mean": {"r²SCAN": 0.15, "PBEsol": 0.16, "RPBE": 0.15}, "r²SCAN's_range": [0.15, 0.16], "r²SCAN's_standard_error": 0.0, "methods'_agreement_beyond_0.05_eV": {"on_each_member's_sign": {"agree": 2, "disagree": 0}, "on_each_pair's_order": {"agree": 0, "disagree": 0, "too_close_to_tell": 1}}}}, "on_Ta_sites": {"substitution_energy_eV": {"count": 2, "mean": {"r²SCAN": -0.22, "PBEsol": -0.12, "RPBE": -0.18}, "r²SCAN's_range": [-0.72, 0.27], "r²SCAN's_standard_error": 0.5, "methods'_agreement_beyond_0.05_eV": {"on_each_member's_sign": {"agree": 2, "disagree": 0}, "on_each_pair's_order": {"agree": 1, "disagree": 0}}}, "binding_to_the_vacancy_eV": {"count": 1, "mean": {"r²SCAN": 0.03, "PBEsol": -0.02, "RPBE": 0.02}, "methods'_agreement_beyond_0.05_eV": {"on_each_member's_sign": {"agree": 0, "disagree": 0, "too_close_to_tell": 1}}}, "barrier_eV": {"count": 1, "mean": {"r²SCAN": 1.56, "PBEsol": 1.43, "RPBE": 1.41}, "methods'_agreement_beyond_0.05_eV": {"on_each_member's_sign": {"agree": 1, "disagree": 0}}}, "activation_over_the_host's_own_atom_eV": {"count": 1, "mean": {"r²SCAN": 0.35, "PBEsol": 0.43, "RPBE": 0.32}, "methods'_agreement_beyond_0.05_eV": {"on_each_member's_sign": {"agree": 1, "disagree": 0}}}}}, "hops": [{"hop": 1, "cell": 1, "between_sites_of": "Ru", "barrier_eV": {"r²SCAN": 0.41, "PBEsol": 0.54, "RPBE": 0.42}, "end_over_start_eV": {"r²SCAN": -0.7, "PBEsol": -0.8, "RPBE": -0.7}, "substitution_energy_eV": {"r²SCAN": -0.6, "PBEsol": -0.55, "RPBE": -0.55}, "binding_to_the_vacancy_eV": {"r²SCAN": 0.04, "PBEsol": 0.13, "RPBE": 0.07}, "activation_over_the_host's_own_atom_eV": {"r²SCAN": 0.16, "PBEsol": 0.17, "RPBE": 0.16}, "barrier_of_the_host's_own_atom_eV": {"r²SCAN": 0.21, "PBEsol": 0.24, "RPBE": 0.19}, "vacancy's_formation_energy_with_no_guest_eV": {"r²SCAN": 2.15, "PBEsol": 2.3, "RPBE": 2.03}, "log10_of_the_hop's_rate_per_s": {"100 °C": {"r²SCAN": 7.3, "PBEsol": 5.6, "RPBE": 7.2, "spread": 1.7}, "400 °C": {"r²SCAN": 10.1, "PBEsol": 9.1, "RPBE": 10.0, "spread": 1.0}}, "in_r²SCAN": {"with_no_vacancy": {"distance_from_the_site_Å": 0.1, "neighbours": {"Ru": {"count": 6, "shortest_Å": 2.61, "mean_Å": 2.8}, "Ta": {"count": 6, "shortest_Å": 2.53, "mean_Å": 2.77}}, "charge_e": -1.37, "volume_Å³": 18.6, "moment_μB": 0.0}, "at_the_start": {"neighbours": {"Ru": {"count": 5, "shortest_Å": 2.61, "mean_Å": 2.85}, "Ta": {"count": 6, "shortest_Å": 2.47, "mean_Å": 2.77}}, "charge_e": -1.37, "volume_Å³": 20.5, "moment_μB": 0.0, "atoms_near": "Ta 0.11 2.30 0.90; Ru -1.96 -1.36 -1.06; Ta 1.52 -0.77 1.98; Ru 2.23 -1.24 -0.97; Ta 1.64 1.55 -1.64; Ru -1.21 -1.98 1.57; Ta -0.02 -0.93 -2.71; Ta -2.59 0.58 1.08; Ru 2.65 1.22 0.68; Ta 0.12 -2.99 -0.34; Ru -0.64 0.35 3.02"}, "at_the_top": {"neighbours": {"Ru": {"count": 4, "shortest_Å": 2.59, "mean_Å": 2.98}, "Ta": {"count": 8, "shortest_Å": 2.46, "mean_Å": 2.97}}, "charge_e": -1.39, "volume_Å³": 22.1, "moment_μB": 0.0, "atoms_near": "Ta 0.59 1.78 1.60; Ru -1.56 -2.01 -0.49; Ta 2.15 1.11 -1.08; Ta 0.44 -1.44 -2.25; Ta -2.31 0.20 1.69; Ru 2.52 -1.55 -0.35; Ta 1.80 -1.02 2.32; Ta -0.31 1.53 -2.70; Ru -0.82 -2.22 2.10; Ru 0.48 3.04 -0.88; Ta 0.53 -3.35 0.23; Ta -2.53 -0.18 -2.38; Ru 3.22 0.93 1.21; Ru -1.56 3.10 0.90"}, "moving_most_across_the_top": "the guest", "at_the_end": {"neighbours": {"Ru": {"count": 5, "shortest_Å": 2.69, "mean_Å": 2.93}, "Ta": {"count": 6, "shortest_Å": 2.56, "mean_Å": 2.81}}, "charge_e": -1.44, "volume_Å³": 21.3, "moment_μB": 0.0}, "jump_Å": 2.34, "neighbours_left_behind": 6, "other_atoms_that_moved_over_1_Å": [], "band": [[0.0, 0.0], [0.2, 0.11], [0.8, 0.44], [1.4, -0.07], [1.9, -0.46], [2.2, -0.6], [2.3, -0.66]], "moved_with_spin": false, "rise_in_the_cell's_pressure_from_start_to_top_GPa": 0.11, "estimated_change_at_a_relaxed_volume_eV": {"barrier": 0.0}}}, {"hop": 2, "cell": 1, "between_sites_of": "Ta", "no_barrier": "Beside this guest, a host atom (Ru) moved into the vacancy, so the guest doesn't make this hop.", "no_binding": "The vacancy didn't stay open beside this guest.", "substitution_energy_eV": {"r²SCAN": -0.72, "PBEsol": -0.56, "RPBE": -0.64}, "barrier_of_the_host's_own_atom_eV": {"r²SCAN": 0.49, "PBEsol": 0.47, "RPBE": 0.48}, "vacancy's_formation_energy_with_no_guest_eV": {"r²SCAN": 2.5, "PBEsol": 2.61, "RPBE": 2.3}, "in_r²SCAN": {"with_no_vacancy": {"distance_from_the_site_Å": 0.1, "neighbours": {"Ru": {"count": 6, "shortest_Å": 2.74, "mean_Å": 2.9}, "Ta": {"count": 7, "shortest_Å": 2.57, "mean_Å": 2.94}}, "charge_e": -1.23, "volume_Å³": 19.9, "moment_μB": 0.0}, "at_the_start": {"neighbours": {"Ru": {"count": 7, "shortest_Å": 2.73, "mean_Å": 2.88}, "Ta": {"count": 6, "shortest_Å": 2.56, "mean_Å": 2.86}}, "charge_e": -1.24, "volume_Å³": 19.0, "moment_μB": 0.0, "atoms_near": "Ta 1.54 -0.59 -1.95; Ta -1.13 0.85 2.21; Ru -1.89 1.97 -0.05; Ru -2.62 -0.64 0.42; Ta -0.70 -2.21 1.54; Ru 1.38 -2.45 0.01; Ru 2.15 1.77 0.56; Ta 0.27 2.20 -1.79; Ru -1.07 -2.19 -1.51; Ru 1.38 -0.77 2.39; Ta -1.66 0.08 -2.41; Ru 3.27 -0.40 0.05; Ta 0.28 3.30 0.74"}}}, {"hop": 3, "cell": 2, "between_sites_of": "Ru", "barrier_eV": {"r²SCAN": 1.4, "PBEsol": 1.27, "RPBE": 1.22}, "end_over_start_eV": {"r²SCAN": 0.18, "PBEsol": 0.26, "RPBE": 0.22}, "substitution_energy_eV": {"r²SCAN": -0.76, "PBEsol": -0.71, "RPBE": -0.69}, "binding_to_the_vacancy_eV": {"r²SCAN": 0.05, "PBEsol": 0.05, "RPBE": 0.05}, "activation_over_the_host's_own_atom_eV": {"r²SCAN": 0.15, "PBEsol": 0.15, "RPBE": 0.13}, "barrier_of_the_host's_own_atom_eV": {"r²SCAN": 1.19, "PBEsol": 1.08, "RPBE": 1.04}, "vacancy's_formation_energy_with_no_guest_eV": {"r²SCAN": 2.29, "PBEsol": 2.21, "RPBE": 2.06}, "log10_of_the_hop's_rate_per_s": {"100 °C": {"r²SCAN": -6.0, "PBEsol": -4.3, "RPBE": -3.6, "spread": 2.4}, "400 °C": {"r²SCAN": 2.7, "PBEsol": 3.6, "RPBE": 4.0, "spread": 1.3}}, "in_r²SCAN": {"with_no_vacancy": {"distance_from_the_site_Å": 0.0, "neighbours": {"Ru": {"count": 5, "shortest_Å": 2.61, "mean_Å": 2.73}, "Ta": {"count": 7, "shortest_Å": 2.72, "mean_Å": 2.85}}, "charge_e": -1.36, "volume_Å³": 19.1, "moment_μB": 0.0}, "at_the_start": {"neighbours": {"Ru": {"count": 4, "shortest_Å": 2.69, "mean_Å": 2.77}, "Ta": {"count": 7, "shortest_Å": 2.66, "mean_Å": 2.82}}, "charge_e": -1.49, "volume_Å³": 20.8, "moment_μB": 0.0, "atoms_near": "Ta 2.39 1.00 0.60; Ru 0.00 0.15 2.68; Ru -0.77 -0.95 -2.45; Ta 0.61 -2.53 -0.86; Ta -2.53 -0.96 -0.47; Ta -1.94 1.55 1.20; Ru -1.87 1.44 -1.46; Ta 0.20 2.84 -0.30; Ru 1.81 -1.63 1.50; Ta 0.96 1.14 -2.52; Ta -0.87 -2.41 1.66"}, "at_the_top": {"neighbours": {"Ru": {"count": 4, "shortest_Å": 2.74, "mean_Å": 2.85}, "Ta": {"count": 5, "shortest_Å": 2.57, "mean_Å": 2.8}}, "charge_e": -1.18, "volume_Å³": 21.7, "moment_μB": 0.0, "atoms_near": "Ta -0.24 1.37 -2.16; Ta 1.45 1.28 1.70; Ta -0.62 -2.58 -0.16; Ru -2.04 -0.74 -1.67; Ru 0.84 -1.59 2.11; Ru -1.07 0.37 2.64; Ta -0.85 2.81 0.45; Ru 1.75 2.37 -0.73; Ta 2.25 -2.30 -0.28; Ru -2.94 1.66 -0.64; Ru 0.10 -2.41 -2.64"}, "moving_most_across_the_top": "the guest", "at_the_end": {"neighbours": {"Ru": {"count": 5, "shortest_Å": 2.85, "mean_Å": 3.0}, "Ta": {"count": 8, "shortest_Å": 2.64, "mean_Å": 2.92}}, "charge_e": -1.45, "volume_Å³": 21.4, "moment_μB": 0.0}, "jump_Å": 2.84, "neighbours_left_behind": 6, "other_atoms_that_moved_over_1_Å": [], "band": [[0.0, 0.0], [0.2, 0.16], [0.8, 0.87], [1.4, 1.38], [2.1, 1.0], [2.6, 0.55], [2.9, 0.37], [3.0, 0.26], [3.0, 0.35], [3.0, 0.13], [2.8, -0.01]], "moved_with_spin": false, "rise_in_the_cell's_pressure_from_start_to_top_GPa": -0.23, "estimated_change_at_a_relaxed_volume_eV": {"barrier": -0.01}}}, {"hop": 4, "cell": 3, "between_sites_of": "Ta", "barrier_eV": {"r²SCAN": 1.56, "PBEsol": 1.43, "RPBE": 1.41}, "end_over_start_eV": {"r²SCAN": 0.05, "PBEsol": -0.19, "RPBE": 0.04}, "substitution_energy_eV": {"r²SCAN": 0.27, "PBEsol": 0.31, "RPBE": 0.28}, "binding_to_the_vacancy_eV": {"r²SCAN": 0.03, "PBEsol": -0.02, "RPBE": 0.02}, "activation_over_the_host's_own_atom_eV": {"r²SCAN": 0.35, "PBEsol": 0.43, "RPBE": 0.32}, "barrier_of_the_host's_own_atom_eV": {"r²SCAN": 1.18, "PBEsol": 1.02, "RPBE": 1.07}, "vacancy's_formation_energy_with_no_guest_eV": {"r²SCAN": 3.33, "PBEsol": 3.53, "RPBE": 3.11}, "log10_of_the_hop's_rate_per_s": {"100 °C": {"r²SCAN": -8.2, "PBEsol": -6.4, "RPBE": -6.1, "spread": 2.1}, "400 °C": {"r²SCAN": 1.5, "PBEsol": 2.4, "RPBE": 2.6, "spread": 1.1}}, "in_r²SCAN": {"with_no_vacancy": {"distance_from_the_site_Å": 0.3, "neighbours": {"Ru": {"count": 9, "shortest_Å": 2.67, "mean_Å": 2.89}, "Ta": {"count": 6, "shortest_Å": 2.6, "mean_Å": 3.13}}, "charge_e": -0.85, "volume_Å³": 18.9, "moment_μB": 0.0}, "at_the_start": {"neighbours": {"Ru": {"count": 8, "shortest_Å": 2.65, "mean_Å": 2.83}, "Ta": {"count": 5, "shortest_Å": 2.62, "mean_Å": 3.02}}, "charge_e": -0.91, "volume_Å³": 19.5, "moment_μB": 0.0, "atoms_near": "Ta 1.34 -0.31 2.23; Ru 0.96 0.26 -2.46; Ru -1.53 2.25 0.05; Ru -2.64 -0.10 0.82; Ru 0.56 -2.20 -1.70; Ru -2.18 -0.99 -1.58; Ru 0.73 -2.60 0.98; Ta 2.63 -1.21 -0.46; Ru 2.66 1.28 -0.03; Ru -1.08 1.13 2.57; Ta 0.79 2.49 1.62; Ta -1.55 1.34 -2.47; Ta 0.96 2.76 -1.41; Ru -1.58 -1.76 2.65"}, "at_the_top": {"neighbours": {"Ru": {"count": 6, "shortest_Å": 2.51, "mean_Å": 2.71}, "Ta": {"count": 3, "shortest_Å": 2.57, "mean_Å": 3.12}}, "charge_e": -0.66, "volume_Å³": 20.5, "moment_μB": 0.0, "atoms_near": "Ru 2.16 -1.22 0.37; Ru -1.09 -0.20 2.26; Ru -1.99 1.54 0.41; Ta 1.90 1.34 1.10; Ru -1.20 0.80 -2.16; Ru 1.50 -0.70 -2.31; Ru 1.47 1.91 -2.21; Ta 0.67 -2.62 2.03; Ta 1.09 -3.04 -1.12; Ru -0.28 2.82 2.12; Ru -0.39 3.50 -0.55"}, "moving_most_across_the_top": "the guest", "at_the_end": {"neighbours": {"Ru": {"count": 8, "shortest_Å": 2.55, "mean_Å": 2.82}, "Ta": {"count": 5, "shortest_Å": 2.81, "mean_Å": 3.09}}, "charge_e": -0.75, "volume_Å³": 19.2, "moment_μB": 0.0}, "jump_Å": 3.55, "neighbours_left_behind": 10, "other_atoms_that_moved_over_1_Å": [], "band": [[0.0, 0.0], [0.4, 0.23], [1.0, 0.92], [1.9, 1.54], [2.8, 0.91], [3.5, -0.03], [3.5, 0.32], [3.5, 0.07]], "band's_warnings": ["neb_end_point"], "moved_with_spin": false, "rise_in_the_cell's_pressure_from_start_to_top_GPa": -0.17, "estimated_change_at_a_relaxed_volume_eV": {"barrier": -0.01}}}], "run_times": ["r²SCAN relaxations and elastic bands in our DFT code, for a hop into a vacancy, 8 runs (99 atoms): 35 to 67 s each on one H200.", "searches for lower electronic states, and single points in r²SCAN, PBEsol and RPBE, in our DFT code, 15 runs (99 to 100 atoms): 51 to 200 s each on one H200.", "a search for paths on the learned potential PET-MAD-S 1.6, 4 runs (99 atoms): 413 to 1,186 s each on 4 vCPUs (AMD EPYC, Intel Xeon).", "r²SCAN relaxations in our DFT code, of a guest on the host's site, 4 runs (100 atoms): 282 to 396 s each on 8 vCPUs (AMD EPYC).", "r²SCAN relaxation of an element's crystal in our DFT code, 3 runs (1 to 2 atoms): 9 to 26 s each on 8 vCPUs (AMD EPYC).", "PBEsol relaxation of an element's crystal in our DFT code, 3 runs (1 to 2 atoms): 7 to 16 s each on 8 vCPUs (AMD EPYC, Intel Xeon).", "RPBE relaxation of an element's crystal in our DFT code, 3 runs (1 to 2 atoms): 7 to 23 s each on 8 vCPUs (AMD EPYC)."]}